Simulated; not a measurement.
{"formula": "SrTiO3", "space_group": "Pm-3m", "property": "the elastic constants, and the bulk, shear and Young's moduli", "method": {"name": "small strains, starting from the crystal as relaxed in optB88-vdW", "program": "VASP 6.6.1", "run_in": "optB88-vdW", "as_run": ["VASP strained the relaxed crystal, in optB88-vdW."], "in_general": "The cell is strained slightly along each independent direction, its atoms are relaxed, and the elastic constants are read from the stresses, in the ground state's own method and magnetic order. The moduli are Hill's means for a dense polycrystal at 0 K. They say how a perfect crystal gives at first, and nothing of when it yields or breaks. Our DFT code, VASP or ABINIT gives the forces and stresses, and our own scripts fit the constants to them. Outside our DFT code they also relax the atoms, and they correct VASP's stress for its cutoff."}, "notes": ["VASP strained the relaxed crystal, in optB88-vdW."], "structure": {"cell": {"a": 3.922}, "sites": [["Sr", "1a", 0, 0, 0], ["Ti", "1b", 0.5, 0.5, 0.5], ["O", "3c", 0, 0.5, 0.5]], "relaxed_in": "optB88-vdW", "starting_structure": "a measured one from the Crystallography Open Database"}, "values": {"bulk_modulus_in_GPa": 179, "shear_modulus_in_GPa": 115, "Young's_modulus_in_GPa": 284}, "notes_on_the_results": {"notes": ["Elastic constants in GPa (atoms relaxed under strains of about 1%): C₁₁ = 333, C₁₂ = 102, C₄₄ = 114.", "A polycrystal, by Hill's mean: bulk modulus 179 GPa, shear modulus 115 GPa, Young's modulus 284 GPa, Poisson's ratio 0.24."]}, "run_times": {"this_calculation": ["The learned potential PET-OMat, finite-difference Hessian to precondition DFT's relaxation, 2 runs (5 atoms): 1 s each on 4 vCPUs (AMD EPYC).", "VASP, optB88-vdW relaxation in a fixed cell for the elastic constants, 2 runs (5 atoms, 500 k-points, 1 step): 52 s to 2.2 min each on 16 vCPUs (AMD EPYC).", "Together these used 50 vCPU-minutes."]}}